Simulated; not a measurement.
{"formula": "Fr2V3O8", "space_group": "P4bm", "property": "refractive index and optical absorption", "method": {"name": "r²SCAN+U by independent particles, moved to HSE06's gap, without excitons, local fields, phonons or spin–orbit coupling", "program": "dft", "known_error": "We have no test on magnets, and in our tests on 54 other crystals with direct gaps over 1.2 eV, it missed the refractive index measured below the gap by 3% on average."}, "notes": ["In a magnet one shift for all transitions is crude, and those within an ion's own shell, which colour many such crystals, are missing.", "The onsets share the error of HSE06's gap. In our tests on seven magnetic oxides of Ti or V, HSE06's gap was 0.9 to 2.2 eV wider than the measured one.", "The remaining notes are on the crystal's structure and ground state.", "Nearly all the compounds of Fr from which the hull is built are copies of like elements' compounds, so a missing competing phase is likelier than usual.", "r²SCAN+U can choose the wrong magnetic order, or give one to a crystal that really has none.", "A U can give moments to a compound with one d electron that really has none, as it does the metal SrVO₃, and VO₂, whose ions really pair."], "caution": "Some of these results are doubtful; see the notes after them.", "structure": {"cell": {"a": 8.926, "c": 6.294}, "sites": [["Fr", "4c", 0.1719, 0.6719, 0], ["V", "2a", 0, 0, 0.477], ["V", "4c", 0.3668, 0.8668, 0.4783], ["O", "2a", 0, 0, 0.7317], ["O", "2b", 0.5, 0, 0.3743], ["O", "4c", 0.3713, 0.8713, 0.7372], ["O", "8d", 0.0837, 0.1932, 0.3836]], "relaxed_in": "r²SCAN+U (U = 1 eV on V)", "starting_structure": "a guess, made by putting other elements into another crystal's structure, with its cell estimated from like compounds, by learned potentials and a fit to DFT's volumes"}, "values": {"refractive_index_at_long_wavelengths": 1.88, "electronic_permittivity": 3.54, "refractive_index_at_589_nm": 1.94, "birefringence_at_long_wavelengths": 0.036, "birefringence_at_589_nm": 0.006, "abbe_number": 17, "onset_of_direct_absorption_at_1_per_μm_eV": 3.17, "onset_above_band_gap_eV": 0.08, "onset_of_direct_absorption_at_10_per_μm_eV": 3.23, "direct_absorption_at_589_nm_per_μm": 0, "efficiency_of_an_ideal_solar_cell_0.5_μm_thick_by_direct_absorption_percent": 3.1}, "ground_state": {"method": "r²SCAN+U", "program": "dft", "energy_above_hull_meV_per_atom": 0, "magnetic_order": "ferromagnetic", "kind_of_order_is_decided_in_this_method": false}, "notes_on_the_results": {"notes": ["Every transition is moved up by 1.31 eV, which makes the least direct gap 3.09 eV, as in HSE06. That is also its band gap.", "The transition across r²SCAN+U's least direct gap, at Γ, is forbidden or nearly so: its Kane energy 2|p|²/m is under 0.01 eV. The first transition at that point whose mean Kane energy is 1 eV or more lies 2.28 eV higher.", "Some polarisation reaches 1 per μm at 3.15 eV, but from 4.85 to 5.02 eV none does, and only at 5.08 eV do they all. By axis, it is first reached at 3.15 eV across c and 5.08 eV along c. In between, the strongest absorption falls back to 0.34 per μm, at 4.98 eV.", "Up to 10 eV, the mean ε₂, smoothed by 0.1 eV, has peaks of 1.2 at 3.3 eV, 0.35 at 4.5 eV, 3.8 at 6.3 eV and 4.3 at 8.9 eV.", "Sunlight (AM1.5G) offers 1.4 mA/cm² above the band gap of 3.09 eV, of which a film 500 nm thick on a mirror, with no reflection at its front, absorbs 1.2. With only the radiative loss of a perfect absorber with that gap, a film's efficiency would be 3.1%.", "A weaker band lies below the main absorption, and the onset at 1 per μm may be either's.", "The remaining notes are on the crystal's structure and ground state.", "The magnetic order is undecided, since the lowest states are too close to rank with confidence."]}, "run_times": {"this_property": ["HSE06 single point (26 atoms, 8 k-points, spin-polarised): 37 s on 32 vCPUs (Intel Xeon).", "r²SCAN+U single point with independent-particle optics, 2 runs (26 atoms, 128 k-points, spin-polarised): 1.7 min (1 k-point for the optics, 71 empty bands) and 31 min (128 empty bands, k·p interpolation between the k-points) on 16 vCPUs (Intel Xeon).", "Together these used 9.1 vCPU-hours."]}}